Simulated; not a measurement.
{"formula": "ZnBe3Te4", "space_group": "P-43m", "property": "surface energy and band edges", "of": {"face": "(1 0 0)", "termination": "half a plane of Be, with 2 Te at 1.39 Å beneath it as cut"}, "method": {"name": "r²SCAN on a slab, with HSE06 for the band edges that are marked so", "program": "dft", "known_error": "In our tests on ten faces, ionisation energies were on average 0.4 eV off in HSE06 and 0.8 in r²SCAN, and up to 1.1 and 1.7 too low (MgO), and seven faces' affinities 0.3 and 0.4 eV off on average, and up to 0.9 and 1.2; the surface energy is untested."}, "notes": ["The band edges are the crystal's own, and leave out the face's states in the gap.", "The cut leaves half of one plane on each side, and a face that ends in a whole plane can have very different values.", "The cut breaks 12.0 Be–Te (2.47 Å) bonds per nm², for the two new faces together.", "The slab is bare and stoichiometric. A learned potential (PET-OMat) chose its cut and starting positions, from which r²SCAN relaxed it, with its middle held. A reconstruction may have been missed.", "The remaining notes are on the crystal's structure and ground state.", "The gap in r²SCAN is typically 20 to 30% too narrow, by our tests.", "With spin–orbit coupling a gap in r²SCAN is usually too narrow, so it needn't be nearer the real one than the gap without."], "caution": "Some of these results are doubtful; see the notes after them.", "values": {"surface_energy_J_per_m2": 0.62, "ionisation_energy_eV": 5.21, "electron_affinity_eV": 2.94, "ionisation_energy_hse06_eV": 5.45, "electron_affinity_hse06_eV": 2.73, "gap_at_face_eV": 1.99, "empty_surface_states_below_conduction_bottom_eV": 0.28, "tensile_surface_stress_averaged_over_directions_N_per_m": -0.5, "outer_atoms_move_out_from_slab_middle_A": {"Be": -1.31}}, "structure": {"cell": {"a": 5.777}, "sites": [["Zn", "1a", 0, 0, 0], ["Be", "3c", 0, 0.5, 0.5], ["Te", "4e", 0.2595, 0.2595, 0.2595]], "relaxed_in": "r²SCAN", "starting_structure": "a calculated one, made by putting other elements into a structure from the Materials Project or the Crystallography Open Database and relaxing it with the learned potential PET-OMat", "slab": {"atoms": 32, "thickness_A": 23.1, "surface_cell": {"a": 5.78, "b": 5.78, "gamma": 90.0}}}, "ground_state": {"method": "r²SCAN", "program": "dft", "energy_above_hull_meV_per_atom": 17, "magnetic_order": "none"}, "notes_on_the_results": {"notes": ["Relaxing moves Be atoms by up to 1.3 Å, so the values are of a face that has rearranged, and may no longer end as it was cut.", "The values leave out spin–orbit coupling, which takes the crystal's gap from 2.26 to 1.98 eV, and can move both band edges."]}, "run_times": {"this_property": ["The learned potential PET-OMat, first guess at the structure, which DFT may not use (8 atoms): 7 s on 4 vCPUs (Intel Xeon).", "The learned potential PET-OMat, screening and relaxations of candidate slabs, 4 runs (at most 128 atoms): from 41 s (1 face) to 2.7 min (9 faces) on 16 vCPUs, summing to 6.0 min.", "r²SCAN single point, 12 runs: from 21 s (40 atoms, 12 k-points, cell with vacuum) to 5.4 min (96 atoms, 21 k-points, cell with vacuum) on 16 vCPUs (AMD EPYC), summing to 23 min.", "r²SCAN single point, 11 runs: from 8 s (8 atoms, 72 k-points) to 1.7 min (8 atoms, 1,300 k-points) on 4 vCPUs (AMD EPYC), summing to 5.5 min.", "r²SCAN relaxation in a fixed cell, 6 runs (cell with vacuum): from 12 s (24 atoms, 9 k-points, 4 steps) to 2.4 min (96 atoms, 4 k-points, 6 steps) on 16 vCPUs (AMD EPYC), summing to 4.7 min.", "r²SCAN single point with band energies, 3 runs (cell with vacuum): from 43 s (32 atoms, 16 k-points, bands at 20 k-points) to 3.5 min (96 atoms, 4 k-points, bands at 12 k-points) on 16 vCPUs (AMD EPYC), summing to 5.3 min.", "r²SCAN single point with band energies, 2 runs (8 atoms, bands at 1 k-point): 6 s (54 k-points) and 6 s (32 k-points) on 4 vCPUs (AMD EPYC).", "HSE06 single point (8 atoms, 54 k-points): 9 s on 16 vCPUs (AMD EPYC).", "HSE06 single point, 2 runs (24 atoms, cell with vacuum): 3.9 min (9 k-points) and 4.0 min (6 k-points) on 16 vCPUs (AMD EPYC).", "HSE06 single point (64 atoms, 2 k-points, cell with vacuum): 40 min on 32 vCPUs (AMD EPYC).", "Together these used 34 vCPU-hours.", "These runs were for 6 cuts of its faces together."]}}